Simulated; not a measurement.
{"fragment": "Al(N(CH3)2)(C2H5)", "formula": "AlC4H11N", "face": "Al₃Ta(110)", "about": "Part of a network of reactions for the thermal atomic layer deposition of Al3Ta on itself. The slab was cut from the crystal at rev-vdW-DF2's lattice (a = 3.846, c = 8.550 Å), and is 8.1 Å thick, with its lowest 57% of atoms held and Al outermost. In rev-vdW-DF2 it had the lowest surface energy of 23 endings of 9 low-index faces that aren't polar, each in its smallest cell, at chemical potentials midway between those of the film's equilibria with its two neighbouring solids. In rev-vdW-DF2's tests of this slab with Cl, CO and an adatom, a finer k-mesh than the energies' moved an energy of adsorption by up to 0.01 eV (0.7%), a wider cell (where the site was the same) by 0.01 eV (0.6%), and more held layers by 0.04 eV (2.3%), where the percentages are of those energies' mean size.", "method": "Plane-wave PAW DFT. rev-vdW-DF2 made the structures and vibrations, from starts that learned potentials proposed, and r²SCAN+rVV10, optB88-vdW and RPBE are single points on those structures. optB88-vdW is close kin to rev-vdW-DF2, so their agreement shows little, and RPBE has no dispersion, so it binds large fragments too weakly. A star marks what is adsorbed. Each fragment is alone in its cell on a clean face, where a film that grows is crowded and rough. Energies are electronic, with no zero-point energy unless they say so. The slab is Al66Ta18, with its lowest 48 atoms held, in a cell of 1.40 nm² by 27.5 Å, with a dipole correction. Its k-mesh is 2×2 shifted for structures and 3×3 for energies, which are extrapolated from a Gaussian smearing of 0.2 eV. Each energy had a search for lower electronic states. rev-vdW-DF2's also tested for a magnet, and the other methods have spin only where it found one. Free molecules and solids were relaxed in rev-vdW-DF2 too, in cells and meshes of their own, and each method has one cutoff for them and the slab. Atoms count as bonded within 1.22 times the sum of their covalent radii plus 0.1 Å, and hollows of different stacking aren't told apart. Wavenumbers are with the slab held still, so by the reduced mass the stretch of a bond to one of its atoms is too low, by up to about half where that atom is much the lighter.", "search": "The learned potential PET-MAD relaxed 112 starts, which were made by docking it at random sites. It then tried 96 changes to the lowest. Another learned potential relaxed 144 more starts. DFT relaxed 5 of the proposed structures.", "known_errors": ["Against 9 binding energies of H, O and small molecules on Ru, Rh and Ir, derived from measurements, the mean absolute error was 0.33 eV (29% of the mean size) in rev-vdW-DF2, 0.49 (43%) in r²SCAN+rVV10, 0.33 (29%) in optB88-vdW and 0.29 (25%) in RPBE. In rev-vdW-DF2, all of them were too strong. RPBE's error is mostly that of NH₃ and two alkanes, which it binds too weakly or not at all. In rev-vdW-DF2, 7 differences between them of over 0.2 eV (0.61 on average) were 25% off, and 100% had the right sign. So rev-vdW-DF2 missed our pass mark (0.2 eV and 25%, with differences under 50% off and 85% right in sign). Trends between faces are barely tested. No measured case had a halogen, a precursor or a large ligand, or was on Mo or a compound.", "In all 26 whole reactions that were checked against tabulated enthalpies (of metal halides, carbonyls and RuO₄), all four methods put the way from the gaseous precursor to the film too far uphill, by a mean 1.6 to 1.9 eV a molecule (47% to 57% of the mean size). Their spread doesn't show this error, and how it's shared among the steps is unknown.", "A random 75 early fragments were searched again, about three times as hard and from another seed. In rev-vdW-DF2 that found a state over 0.1 eV lower (3% of a mean formation energy) in 6 of them, by at most 0.8 eV. The larger ones among them had had about 50 to 65 starts on PET-MAD, where later ones have 112."], "first_starts_that_became_something_else_on_PET-MAD": {"Al(N(CH3)2)* + C2H5*": 1}, "formation_energy_eV": {"reaction": "Al(solid) + 4 CH4(g) + NH3(g) → Al(N(CH3)2)(C2H5)* + 4 H2(g)", "rev-vdW-DF2": 1.43, "r²SCAN+rVV10": 1.72, "optB88-vdW": 1.24, "RPBE": 3.07, "range": "1.83 eV, 98% of their mean size (0.48 eV without RPBE)", "signs": "agree"}, "in_rev-vdW-DF2": {"bonded": "Al to 4 Al and 1 Ta; N to 1 Al", "bonds_to_the_slab_Å": {"Al1–Ta(s)": [2.72], "Al1–Al(s)": [2.81, 2.85, 3.1, 3.12], "N13–Al(s)": [2.01]}, "own_bonds_Å": {"Al1–C2": 1.99, "C2–C5": 1.54, "Al1–N13": 1.99, "C9–N13": 1.48, "N13–C14": 1.48}, "bader_charge_e": "not given, as its basins were doubtful", "work_function_eV": {"clean": 4.01, "with_it": 3.62}, "d_band_centre_of_the_bonded_atoms_when_clean_eV": 0.47, "largest_move_of_a_slab_atom_Å": 0.17, "poses_and_their_eV_above_it_on_the_structures_mesh": [["Al to 4 Al and 1 Ta; N to 1 Al", 0.0], ["Al to 3 Al and 1 Ta; N to 1 Al", 0.01], ["Al to 3 Al and 1 Ta; N to 1 Al", 0.02], ["Al to 4 Al and 1 Ta; N to 1 Al", 0.03]], "structure_Å": "Al1 0.00 0.00 1.47; C2 -0.97 -0.67 3.08; H3 -1.07 -1.77 3.02; H4 -0.34 -0.49 3.97; C5 -2.36 -0.05 3.29; H6 -2.31 1.05 3.42; H7 -2.87 -0.46 4.17; H8 -3.02 -0.23 2.42; C9 2.49 0.84 2.71; H10 2.93 0.05 2.08; H11 3.26 1.62 2.87; H12 2.24 0.41 3.69; N13 1.29 1.40 2.06; C14 0.70 2.43 2.94; H15 0.44 2.01 3.93; H16 -0.21 2.85 2.49; H17 1.42 3.26 3.09; Ta(s) 0.05 -0.19 -1.24; Al(s) -1.35 1.98 -0.06; Al(s) 1.44 -2.34 0.01; Al(s) 1.50 1.98 0.15; Al(s) -1.33 -2.36 -0.04"}, "run_times": ["a search for a fragment's poses with the learned potential PET-MAD (101 atoms): 824 s on 16 vCPUs (AMD EPYC).", "relaxations with a learned potential, and not DFT (101 atoms): 16 s on one shared H100.", "rev-vdW-DF2 relaxation of a slab, 6 runs (84 to 101 atoms): 35 to 856 s each on 16 vCPUs (AMD EPYC, Intel Xeon).", "rev-vdW-DF2 single point on a slab, with a search for lower electronic states, 4 runs (84 to 101 atoms): 17 to 361 s each on 16 vCPUs (AMD EPYC, Intel Xeon).", "r²SCAN+rVV10 single point on a slab, with a search for lower electronic states, 2 runs (84 to 101 atoms): 101 to 198 s each on 16 vCPUs (AMD EPYC).", "optB88-vdW single point on a slab, with a search for lower electronic states, 2 runs (84 to 101 atoms): 38 to 84 s each on 16 vCPUs (AMD EPYC, Intel Xeon).", "RPBE single point on a slab, with a search for lower electronic states, 2 runs (84 to 101 atoms): 43 to 68 s each on 16 vCPUs (AMD EPYC, Intel Xeon).", "rev-vdW-DF2 force constants of an adsorbate by finite differences in the DFT code, 3 runs (101 atoms): 703 to 2,082 s each on 16 vCPUs (AMD EPYC, Intel Xeon)."]}